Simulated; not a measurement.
{"formula": "TbCoGe", "space_group": "Pnma", "property": "orbital make-up of the electronic states", "method": {"name": "r²SCAN, with Löwdin's projections of the states", "program": "our DFT code", "known_error": "In our tests on 61 crystals, our DFT code and VASP agreed within 0.05 eV on a centre and 1 point on a share nine times in ten, but another choice of orbitals often changes a share by 10 to 60% of itself, and typically moves a centre by 0.1 eV, or by 0.3 for an early metal's d and 0.7 for a metal's p."}, "notes": ["Our DFT code projects the states on free atoms' orbitals, made orthogonal by Löwdin's method, and our own script averages over energy, so counts and shares are approximate.", "A shell's centre is the mean energy of the middle 80% of its filled states, over all its element's atoms, and its marks are the means around their 10% and 90% points. Its count includes its share of the bonds, so a formally empty shell has one too.", "Energies are from the Fermi level, and states are counted down to −12 eV, or −17 for Tb 5d, Ge 4s and Ge 4p. A shell may have gaps between its marks, so its centre is a mean and needn't be a level. Weight in a distant band can pull a mark far out, and the centre too.", "Densities of states are of both spins, and are converged to about 5%, except beside narrow peaks and in dips. Those at the Fermi level are averaged over about 0.1 eV, so beside a steep edge they take in its tail.", "The rest of the states lies in shells that aren't named, such as most elements' outer s, or in no orbital, as between the atoms. Most metals' empty p shells aren't projected on, so their neighbours' counts and shares take in part of that weight.", "The d shell of Tb is wide enough to take in part of the neighbours' states, so its weight in the filled states and at the Fermi level can be too high.", "The remaining notes are on the crystal's structure and ground state.", "A real form can lie above another if it is made at high pressure or temperature. DFT can also misrank two forms, as r²SCAN puts rutile above anatase, and hcp Co above bcc.", "Tb is calculated as trivalent, with its 4f electrons held in the core, so their moment and levels are left out. Its PAW file is pslibrary's, regenerated with an added f projector that was set by agreement with VASP.", "r²SCAN puts the magnetic metals Cr, Fe and Co too low in energy beside many of their compounds, so one that has been made can seem unstable, most of all where that element is among its competing phases.", "A non-collinear magnetic order, of which none was calculated, may be lower.", "r²SCAN can give a metal moments that are too large, or that the real one lacks, and can choose the wrong order."], "caution": "The crystal's structure or ground state is in some doubt; see the notes after the results.", "structure": {"cell": {"a": 7.027, "b": 4.304, "c": 7.065}, "sites": [["Tb", "4c", 0.0206, 0.25, 0.2005], ["Co", "4c", 0.3433, 0.25, 0.9305], ["Ge", "4c", 0.2006, 0.25, 0.6026]], "relaxed_in": "r²SCAN", "starting_structure": "a calculated one from the Materials Project"}, "values": {"filled_shells": {"Tb 5d": {"electrons_per_atom": 2.3, "centre_eV": -2.41, "lower_mark_eV": -7.2, "upper_mark_eV": -0.4}, "Co 3d": {"electrons_per_atom": 7.8, "centre_eV": -1.93, "lower_mark_eV": -3.4, "upper_mark_eV": -0.6}, "Ge 4s": {"electrons_per_atom": 1.4, "centre_eV": -8.98, "lower_mark_eV": -9.8, "upper_mark_eV": -6.2}, "Ge 4p": {"electrons_per_atom": 3.1, "centre_eV": -2.86, "lower_mark_eV": -4.7, "upper_mark_eV": -0.8}}, "states_at_the_fermi_level_per_eV_per_atom": 0.81, "mean_states_per_eV_per_atom_in_ranges_from_the_fermi_level": {"−1.5 to 0 eV": 1.04, "−0.3 to 0 eV": 0.68, "0 to 0.3 eV": 0.52, "0 to 1.5 eV": 0.5}, "shares_at_the_fermi_level_percent": {"Co 3d": 47, "Tb 5d": 28, "Ge 4p": 17, "Ge 4s": 1, "the rest": 7}, "states_at_the_fermi_level_per_eV_per_atom_of_its_element": {"Tb 5d": 0.69, "Co 3d": 1.15, "Ge 4s": 0.026, "Ge 4p": 0.41}}, "ground_state": {"method": "r²SCAN", "program": "our DFT code", "energy_above_hull_meV_per_atom": 25, "magnetic_order_without_4f_moments": "antiferromagnetic"}, "notes_on_the_results": {"notes": ["Within 1.5 eV of the Fermi level the density of states, per eV and atom and averaged over about 0.1 eV, is highest (1.92) at −1.00 eV. It stays above half of that from −1.28 to −0.63 eV. Within 1.5 eV of the Fermi level it is lowest (0.26) at +0.55 eV.", "The remaining notes are on the crystal's structure and ground state.", "The crystal lies 25 meV per atom above another structure of this formula, one built by analogy with a form of CeCoGe, in space group P4/nmm."]}, "run_times": {"this_property": ["Our DFT code, r²SCAN single point with density of states (12 atoms, 200 k-points, 1,500-point k-mesh for the density of states, spin-polarised): 2.0 min on 16 vCPUs (AMD EPYC)."]}}